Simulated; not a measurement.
{"formula": "HgIn4Se3", "space_group": "Pmn2_1", "property": "electronic permittivity and Born charges", "method": {"name": "HSE06 perturbation theory, with the ions held, on the structure from r²SCAN+rVV10", "program": "dft", "known_error": "In our tests of HSE06 on 19 crystals without moments, the electronic permittivity was typically 2% from the measured one, and at worst 35% too low."}, "notes": ["HSE06, or a U, can also open a gap in a crystal that is really a metal, and an insulator's response then doesn't apply to it.", "The structure's stability wasn't tested in HSE06.", "The remaining notes are on the crystal's structure and ground state.", "The ground state's two gaps alone don't show whether spin–orbit coupling has inverted the bands."], "caution": "Some of these results are doubtful; see the notes after them.", "structure": {"cell": {"a": 9.119, "b": 8.086, "c": 6.993}, "sites": [["Hg", "2a", 0, 0.1376, 0], ["In", "2a", 0, 0.1514, 0.3995], ["In", "2a", 0, 0.8123, 0.9305], ["In", "4b", 0.2366, 0.3299, 0.9349], ["Se", "2a", 0, 0.7909, 0.5424], ["Se", "4b", 0.2468, 0.6503, 0.0407]], "relaxed_in": "r²SCAN+rVV10", "starting_structure": "a calculated one from the Alexandria database"}, "values": {"electronic_permittivity": null, "refractive_index": null, "principal_refractive_indices": null, "birefringence": null, "reflectance_below_the_gap": null, "electronic_polarisability_Å3_per_formula_unit": null, "electronic_permittivity_tensor": null, "born_charges_e": null}, "ground_state": {"method": "r²SCAN+rVV10", "program": "dft", "energy_above_hull_meV_per_atom": 124, "magnetic_order": "none"}, "notes_on_the_results": {"notes": ["The numbers that follow are only as calculated, and are too unsure to count as results. The response to a field didn't converge with the k-points of our usual mesh, and no finer one was run. In HSE06 the least direct gap is under our limit of 0.3 eV, below which the response to a field may not be converged.", "Electronic permittivity ε∞, with the ions held: 12.46 along a, 10.40 along b and 9.43 along c, with a mean of 10.76. Well below the gap and above the vibrations, the mean gives a refractive index of 3.280, and the birefringence is 0.460.", "Born charges in e, as means over directions: Hg +1.00 (principal values +0.31, +1.13 and +1.57), In1 +2.18 (principal values +1.33, +2.22 and +2.99), In2 +2.21, In3 +2.36 (principal values +2.03, +2.35 and +2.71), Se1 −3.53 (principal values −5.20, −2.85 and −2.53), Se2 −3.30 (principal values −4.14, −3.22 and −2.54).", "The crystal has no gap in r²SCAN+rVV10, and a separate run found one of 0.13 eV in HSE06. Band gap in HSE06, with spin–orbit coupling: 0.16 eV, against 0.13 eV without it. With it the least direct gap is 0.24 eV.", "Where the gap without exact exchange is narrow or closed, as it is here, HSE06's electronic permittivity can be far off.", "The remaining notes are on the crystal's structure and ground state.", "The ground state's bands, in r²SCAN+rVV10, touch or overlap only slightly, and that functional can close a real gap."]}, "run_times": {"this_property": ["HSE06 single point (16 atoms, 16 k-points): 37 s on 16 vCPUs (AMD EPYC).", "HSE06 DFPT permittivity and Born charges with their ground state (16 atoms, 16 k-points): 27 min on 32 vCPUs (AMD EPYC).", "Together these used 15 vCPU-hours."]}}